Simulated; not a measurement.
{"formula": "CdZnGe2P4", "space_group": "I-4", "property": "point defect", "of": {"defect": "Ge on Zn's site"}, "method": {"name": "r²SCAN supercell at one k-point, searched from several starting structures in PBEsol, corrected for its size, and set against HSE06's band edges", "program": "VASP 6.6.1, with our DFT code for the band edges and the permittivity, and pydefect 0.10.1 for the correction", "known_error": "This sort of defect wasn't checked systematically, but donors' levels deeper than 0.1 eV were 0.4 eV from measured ones on average, and anion vacancies' 0.6 eV; formation energies were 0.5 eV off for Schottky and Frenkel pairs, nearly all in halides, and a like calculation of neutral oxygen vacancies was 0.8 eV off."}, "notes": ["Charges from +2 to −2 were calculated, in a supercell of 48 atoms whose images lie 10.4 Å apart. There, at one mean-value k-point, away from Γ, VASP relaxed 19 defect structures with PBEsol, and then, with r²SCAN, the best at each charge that the defect held. A relaxation stops, often at its first step in the second functional, once it is predicted to gain under 4 meV more in the first or 8 meV in the second, and that gain is counted. One that runs out of steps may have up to 50 meV left. The size correction (after Kumagai and Oba) uses a static permittivity of 12.8 to 12.9 by axis.", "The remaining notes are on the crystal's structure and ground state.", "The gap in r²SCAN is typically 20 to 30% too narrow, by our tests."], "caution": "Some of these results are doubtful; see the notes after them.", "values": {"host_band_gap_eV": 1.84, "stable_charges": [2, 1, 0], "transition_levels": [{"charges": "+2/+1", "above_valence_band_eV": 0.9, "below_conduction_band_eV": 0.95}, {"charges": "+1/0", "above_valence_band_eV": 1.2, "below_conduction_band_eV": 0.64}], "formation_energy_with_fermi_level_at_valence_band_top_eV": {"+2": -0.75, "+1": 0.15, "0": 1.35, "-1": 3.45}, "formation_energy_with_fermi_level_in_mid_gap_eV": 1.07, "growth_for_these_energies": {"favours_the_defect": "most", "chemical_potentials_from_elements_at_0_K_eV": {"Ge": 0.0, "Zn": -1.06}, "in_equilibrium_with": ["the phases into which the crystal would decompose, in its place", "solid ZnGeP₂ from the Materials Project", "solid GeP from the Materials Project"]}, "opposite_growth": {"chemical_potentials_from_elements_at_0_K_eV": {"Ge": -0.07, "Zn": -0.55}, "in_equilibrium_with": ["the phases into which the crystal would decompose, in its place", "solid CdGeP₂ from the Materials Project", "solid ZnGeP₂ from the Materials Project", "solid CdP₂ from the Materials Project", "solid Cd₃P₂ from the Materials Project"], "adds_to_formation_energy_eV": 0.59}, "unpaired_electrons": {"+2": 0, "+1": 1, "0": 0}, "capture_of_a_carrier": {"charge_before": 2, "captures": "electron", "zero_phonon_line_eV": 0.95, "relaxation_energy_eV": 0.21, "mean_phonon_energy_meV": 28, "huang_rhys_factor": 7.7, "classical_barrier_to_nonradiative_capture_eV": 0.64, "emission_peak_if_radiative_eV": 0.74, "emission_width_at_300_K_eV": 0.26}}, "structure": {"cell": {"a": 5.594, "c": 10.817}, "sites": [["Cd", "2a", 0, 0, 0], ["Zn", "2c", 0, 0.5, 0.25], ["Ge", "2b", 0, 0, 0.5], ["Ge", "2d", 0, 0.5, 0.75], ["P", "8g", 0.2311, 0.2379, 0.6302]], "relaxed_in": "r²SCAN", "starting_structure": "a calculated one from the Open Quantum Materials Database"}, "ground_state": {"method": "r²SCAN", "program": "our DFT code", "energy_above_hull_meV_per_atom": 12, "magnetic_order": "none"}, "notes_on_the_results": {"notes": ["Aligned by the mean electrostatic potential, HSE06's valence-band top lies 0.27 eV below r²SCAN's, and its conduction-band bottom 0.19 eV above r²SCAN's, whose gap is 1.38 eV with the supercell's settings. Unless it is said below, a deep level stays put while those edges move, so its depth changes by that edge's shift.", "No negative state was found to be stable in the gap (though the crossing (0/−2) lies only 0.12 eV inside the conduction band).", "At a charge of +2, it has 4 P at 2.39 Å, where Zn had 4 P at 2.39 Å. At a charge of +1, with one unpaired electron and 55% of the atoms' spin on one Ge and two P, it has 4 P at 2.43 Å, where Zn had 4 P at 2.39 Å. At a charge of 0, it has 4 P at 2.42 to 2.50 Å, where Zn had 4 P at 2.39 Å, and lies 0.3 Å off the site.", "These energies put the crystal 12 meV per atom above its competing phases of other formulas, which is within the functional's error, so it is taken as level with them, which narrows the chemical potentials' range or fixes them.", "At a charge of +2 the defect can capture an electron from the conduction-band bottom, which frees 0.95 eV. The atoms then move, by 2.4 amu^½ Å in mass-weighted distance, and give 0.21 eV to phonons, so the emission peaks at 0.74 eV. Of that relaxation, 0.03 eV is the correction for the cell's size, mostly for the ions' polarisation beyond it. The motion and its forces are only those within the cell. By the forces that set off that motion, the phonons' mean energy is 28 meV, and so the Huang–Rhys factor is 7.7. That makes the band 0.18 eV wide at half its height in the cold, and 0.26 eV at 300 K. The two states' parabolas cross 0.64 eV up, which is the classical barrier to capture without light. Any error in HSE06's gap passes into these energies. Stiff modes rule the phonons' mean energy, so the Huang–Rhys factor is a lower bound. In our tests in GaN, this method's emission peaks were 0.15 to 0.9 eV too low.", "These numbers aren't settled, and are only for information. With the Fermi level at the valence-band top, the formation energy came out at 5.28 eV at a charge of −2.", "With the Fermi level less than 0.37 eV above the valence-band top its energy is below zero, so it would form until it had pushed the Fermi level back.", "At a charge of −1, where it isn't stable, the last carriers may be the band's own, which only so small a cell holds near the defect. Only the nearest neighbours are listed, so longer bonds may be left out."]}, "run_times": {"this_property": ["Our DFT code, r²SCAN single point (8 atoms, 4×4×4 k-mesh): 5 s on 4 vCPUs (Intel Xeon 6975P-C).", "Our DFT code, HSE06 single point with band energies (8 atoms, 5×5×5 k-mesh, bands at 2 k-points): 71 s on 16 vCPUs (AMD EPYC).", "Our DFT code, r²SCAN single point with band energies (8 atoms, 128 k-points, bands at 4 k-points): 6 s on 4 vCPUs (AMD EPYC).", "Our DFT code, r²SCAN DFPT Γ-point phonons, permittivity and Born charges with their ground state (8 atoms, 128 k-points, 9×9×9 k-mesh for the density and further k-points of its own for the field's response): 1.7 min on 16 vCPUs (AMD EPYC).", "pydefect, finite-size charge corrections, 20 runs: 2 to 4 s each on 4 vCPUs (AMD EPYC), summing to 52 s.", "Its runs, timed or not, include those on the perfect crystal, and any on an element, but not those behind its hull of competing phases."]}}